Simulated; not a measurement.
{"formula": "Mg2Sn2Bi", "space_group": "P2_1/m", "property": "band gap", "method": {"name": "HSE06, without phonons or spin–orbit coupling, but for the values that name the coupling", "program": "dft", "known_error": "In our tests HSE06 closed several narrow gaps, of up to 0.3 eV, and an optical one of 0.75 eV. A zero can also be false where the real crystal has a lower symmetry."}, "structure": {"cell": {"a": 6.506, "b": 4.549, "c": 8.893, "beta": 95.3}, "sites": [["Mg", "2e", 0.0313, 0.25, 0.2554], ["Mg", "2e", 0.6591, 0.25, 0.5856], ["Sn", "2e", 0.1806, 0.25, 0.5934], ["Sn", "2e", 0.5321, 0.25, 0.2217], ["Bi", "2e", 0.7986, 0.25, 0.9342]], "relaxed_in": "r²SCAN+rVV10", "starting_structure": "a calculated one from the Alexandria database"}, "values": {"band_gap_eV": 0.0, "band_gap_with_spin_orbit_eV": 0.0}, "ground_state": {"method": "r²SCAN+rVV10", "program": "dft", "energy_above_hull_meV_per_atom": 143, "band_gap_eV": 0.0, "band_gap_with_spin_orbit_eV": 0.0, "magnetic_order": "none"}, "notes_on_the_results": {"notes": ["When HSE06 is made self-consistent with spin–orbit coupling, there is still no gap."]}, "run_times": {"this_property": ["HSE06 single point with band energies (10 atoms, 72 k-points, bands at 13 k-points): 34 s on 16 vCPUs (AMD EPYC).", "r²SCAN+SOC single point with band energies (10 atoms, 100 k-points, with a search for the band edges over many further k-points): 18 s on 16 vCPUs (AMD EPYC).", "HSE06+SOC single point with band energies (10 atoms, 72 k-points, bands at 2 k-points): 2.8 min on 32 vCPUs (AMD EPYC).", "r²SCAN single point (10 atoms, 36 k-points): 6 s on 4 vCPUs (AMD EPYC).", "r²SCAN single point (10 atoms, 360 k-points): 12 s on 16 vCPUs (AMD EPYC).", "r²SCAN single point with band energies (10 atoms, 180 k-points, bands at 226 k-points): 14 s on 16 vCPUs (AMD EPYC).", "Together these used 1.8 vCPU-hours."]}}